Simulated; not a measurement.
{"series": "The resistivity of Sc in place of an atom in conductors for wiring", "what_changes": "the conductor, and the site in a compound", "about": "These values are gathered from the members' own records, and the series may have further members that aren't given here. A pair of members is compared in the methods that have both. The methods disagree on it if two put it in opposite orders, each by more than any stated margin, and it's otherwise too close to tell if one is within that margin. Signs are counted likewise. A percentage is null where the mean size is within the margin. Agreement between methods doesn't show that they're right.", "quantities": [{"quantity": "the added resistivity in the dilute limit, in µΩ·cm per at.%, as a mean over directions", "methods_and_checks": ["The cold residual resistivity of a lone relaxed defect, by plane-wave PAW DFT, with no spin–orbit coupling. This method passed its lab check on elemental metals. The main method differed from the measured residual resistivities of 67 solutes and vacancies, in 12 elemental metals, by 30% on average, where our limit for passing is 35%. The 6 vacancies were off by a factor of 1.6 on average (5 too high), and the 12 solutes in cobalt by a factor of 1.6 on average (11 too low). The worst was a magnetic solute, too low by a factor of 4.9 in r²SCAN, but within a quarter in three other functionals. The main method differed from 6 less certain values, among them Ru's only two, by a factor of 2.3 on average. We found no measurement for Rh, Ir or a compound."], "members": [{"member": "Cu: Sc on the Cu site", "r²SCAN": 6.55, "PBEsol": 6.69, "RPBE": 6.25, "LAK": 6.26}, {"member": "Ir: Sc on the Ir site", "note": "Spin–orbit coupling, which these values lack, raises the small cell's by 19%.", "r²SCAN": 3.33, "PBEsol": 3.25, "RPBE": 3.31, "LAK": 3.48}, {"member": "Mo: Sc on the Mo site", "note": "Its r²SCAN energy of formation is about 0.3 eV lower than in the small cell, and so may not have converged.", "r²SCAN": 1.77, "PBEsol": 1.61, "RPBE": 1.71, "LAK": 2.06}, {"member": "Rh: Sc on the Rh site", "r²SCAN": 2.83, "PBEsol": 2.82, "RPBE": 2.85, "LAK": 2.91}, {"member": "Ru: Sc on the Ru site", "r²SCAN": 5.56, "PBEsol": 5.54, "RPBE": 5.61, "LAK": 5.65}, {"member": "Ta: Sc on the Ta site", "r²SCAN": 2.42, "PBEsol": 2.26, "RPBE": 2.48, "LAK": 2.8}, {"member": "Co: Sc on the Co site"}, {"member": "Nb: Sc on the Nb site", "r²SCAN": 2.46, "PBEsol": 2.34, "RPBE": 2.52, "LAK": 2.68}, {"member": "W: Sc on the W site", "note": "Spin–orbit coupling, which these values lack, raises the small cell's by 56%.", "r²SCAN": 3.78, "PBEsol": 2.87, "RPBE": 3.38, "LAK": 5.85}]}]}